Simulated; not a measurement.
{"formula": "W3Mo", "space_group": "Fm-3m", "property": "vacancy", "of": {"defect": "Mo vacancy", "charge": 0}, "method": {"name": "r²SCAN supercell, relaxed in a fixed cell", "program": "dft", "known_error": "In 25 pure metals the vacancy's energy was 0.3 eV from the measured one on average and up to 1.1 eV off; no alloy or metallic compound was checked, and of magnetic compounds only two oxides, whose O vacancies were 0.3 and 0.9 eV too high."}, "notes": ["It is in a supercell of 64 atoms that repeats every 11.0 Å.", "In the compound the chemical potential of Mo is at most its element's, and wherever it is lower, the vacancy costs less by as much.", "The values leave out spin–orbit coupling."], "values": {"formation_energy_with_its_atom_put_in_its_element_eV": 3.41, "the_same_with_no_atom_moved_eV": 3.52, "element_as": "bcc Mo (space group Im-3m)", "change_of_net_moment_muB": 0.0}, "structure": {"cell": {"a": 6.329}, "sites": [["W", "4a", 0, 0, 0], ["W", "8c", 0.25, 0.25, 0.25], ["Mo", "4b", 0.5, 0.5, 0.5]], "relaxed_in": "r²SCAN", "starting_structure": "a calculated one from the Open Quantum Materials Database"}, "ground_state": {"method": "r²SCAN", "program": "dft", "energy_above_hull_meV_per_atom": 2, "magnetic_order": "none"}, "notes_on_the_results": {"notes": ["Relaxing moves the nearest atoms: 14 W by 0.03 Å inwards on average.", "The final run's finer k-points lowered the vacancy's energy by 0.11 eV, which is included. A learned potential (PET-OMat) gave DFT its first guess, and found no other low minimum by pushing the atoms around this vacancy."]}, "run_times": {"this_property": ["The learned potential PET-OMat, relaxations of a supercell with a vacancy (63 atoms, 1 defect position): 36 s on 16 vCPUs (AMD EPYC).", "r²SCAN relaxation in a fixed cell (63 atoms, 3×3×3 k-mesh, 5 steps): 3.2 min on 4 vCPUs (Intel Xeon Platinum 8375C).", "r²SCAN relaxation in a fixed cell (64 atoms, 3×3×3 k-mesh, 5 steps): 22 s on 16 vCPUs (AMD EPYC).", "r²SCAN single point, 4 runs: from 3 s (4 atoms, 432 k-points) to 1.9 min (63 atoms, 3×3×3 k-mesh, spin-polarised) on 4 vCPUs, summing to 3.4 min.", "r²SCAN single point, 2 runs (63 atoms): 18 s (3×3×3 k-mesh) and 43 s (6×6×6 k-mesh) on 16 vCPUs.", "Together these used 58 vCPU-minutes.", "Its runs, timed or not, include those on the perfect crystal, but not any shared ones behind its element's energy."]}}